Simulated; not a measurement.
{"formula": "SrIr2Ge2", "space_group": "I4/mmm", "property": "Seebeck coefficient against doping and temperature", "of": {"carriers": "holes"}, "method": {"name": "Boltzmann equation at a constant relaxation time, on r²SCAN's bands with spin–orbit coupling", "program": "The DFT code and BoltzTraP2 26.3.1", "known_error": "In our tests on six undoped semimetals at 300 K, it had the wrong sign in four, and missed the measured coefficients by 9 to 177 μV/K. In later tests with the DFT code on ScAs and WSi₂, whose bands overlap by over 1 eV, it had the right signs, and missed their small coefficients by up to 7 μV/K. Our only test on a doped crystal whose bands overlap by over 0.1 eV in r²SCAN was Cu₃SbSe₄, which is really a semiconductor, and there it missed measured coefficients by up to 340 μV/K."}, "notes": ["Each mass is that of one parabolic band with as many holes and the same conductivity or Seebeck coefficient. Those are of the holes alone, and count the undoped crystal's own among them. The Seebeck mass is null where no such band was found.", "The values without an axis are for grains of all orientations side by side.", "While one sign of carrier conducts, the coefficient depends on how the relaxation time changes with energy, and not on its length. The second set of values has scattering in proportion to the density of states, which in doped crystals missed measurements by more, nearly always falling short, and sometimes had the wrong sign. Among undoped semimetals it had the measured sign in CoSi, NbP, NbAs, TaAs and ScAs, but on r²SCAN's bands not in Fe₂VAl.", "Doping only moves the Fermi level in the static crystal's bands, which is crude at 10²¹ per cm³. Phonon drag and polarons are left out, and whether the crystal can be so doped or so heated isn't calculated."], "caution": "Some of these results are doubtful; see the notes after them.", "structure": {"cell": {"a": 4.2, "c": 10.794}, "sites": [["Sr", "2a", 0, 0, 0], ["Ir", "4d", 0, 0.5, 0.25], ["Ge", "4e", 0, 0, 0.3687]], "relaxed_in": "r²SCAN", "starting_structure": "a calculated one from the Materials Project"}, "values": {"net_doping_per_cm3": [1e+18, 1e+19, 1e+20, 1e+21], "seebeck_coefficient_microvolt_per_K": {"300 K": [0, 0, 0, -1], "600 K": [-1, -1, -1, -1], "900 K": [-2, -2, -2, -2]}, "seebeck_coefficient_with_scattering_by_density_of_states_microvolt_per_K": {"300 K": [1, 1, 1, -1], "600 K": [1, 1, 1, -3], "900 K": [1, 1, 0, -4]}, "seebeck_coefficient_by_axis_microvolt_per_K": {"a": {"300 K": [-1, -1, -1, -2], "600 K": [-2, -2, -2, -3], "900 K": [-3, -3, -3, -3]}, "c": {"300 K": [0, 0, 0, 0], "600 K": [0, 0, 0, 0], "900 K": [-1, -1, -1, -1]}}, "conductivity_over_relaxation_time_1e18_per_ohm_m_s": {"300 K": [310, 310, 310, 310], "600 K": [310, 310, 310, 310], "900 K": [310, 310, 310, 310]}, "conductivity_over_relaxation_time_by_axis_1e18_per_ohm_m_s": {"a": {"300 K": [240, 240, 230, 230], "600 K": [230, 230, 230, 230], "900 K": [230, 230, 230, 230]}, "c": {"300 K": [460, 460, 460, 460], "600 K": [460, 460, 460, 460], "900 K": [460, 460, 460, 460]}}, "undoped_seebeck_coefficient_microvolt_per_K": {"300 K": 0, "600 K": -1, "900 K": -2}, "undoped_seebeck_coefficient_with_scattering_by_density_of_states_microvolt_per_K": {"300 K": 1, "600 K": 1, "900 K": 1}, "undoped_seebeck_coefficient_by_axis_microvolt_per_K": {"a": {"300 K": -1, "600 K": -2, "900 K": -3}, "c": {"300 K": 0, "600 K": 0, "900 K": -1}}, "undoped_conductivity_over_relaxation_time_1e18_per_ohm_m_s": {"300 K": 310, "600 K": 310, "900 K": 310}, "undoped_conductivity_over_relaxation_time_by_axis_1e18_per_ohm_m_s": {"a": {"300 K": 240, "600 K": 230, "900 K": 230}, "c": {"300 K": 460, "600 K": 460, "900 K": 460}}, "undoped_carriers_of_each_sign_per_cm3": {"300 K": 3.7e+21, "600 K": 3.7e+21, "900 K": 3.8e+21}, "fermi_level_below_the_valence_band_top_eV": {"300 K": [1.1, 1.1, 1.11, 1.18], "600 K": [1.1, 1.1, 1.11, 1.18], "900 K": [1.1, 1.1, 1.11, 1.18]}, "conductivity_mass_in_electron_masses": {"300 K": [0.55, 0.55, 0.55, 0.6], "600 K": [0.55, 0.55, 0.56, 0.6], "900 K": [0.56, 0.56, 0.57, 0.61]}, "seebeck_mass_in_electron_masses": {"300 K": [null, null, null, null], "600 K": [0.32, 0.32, 0.32, 0.3], "900 K": [0.33, 0.33, 0.33, 0.32]}, "overlap_of_these_bands_eV": 2.19}, "ground_state": {"method": "r²SCAN", "program": "dft", "energy_above_hull_meV_per_atom": 0, "magnetic_order": "none"}, "notes_on_the_results": {"notes": ["The undoped crystal's own electrons and holes change the coefficient by 10 μV/K or more up to 10²¹ per cm³ at 300 K, up to 10²¹ at 600 K and up to 10²¹ at 900 K, and the second set's often at heavier doping and lower temperature too. Those values, of which some even have their sign reversed, hang on the overlap, and on giving electrons and holes the same relaxation time. HSE06 gives these bands no gap.", "The bands have an overlap of 2.19 eV, against an overlap of 2.30 eV without spin–orbit coupling. A narrow gap or an overlap can change much with the method, and these results with it.", "Within 0.3 eV of their top, the valence bands have maxima at a point near k = (0.25, 0, 1) (4 valleys) and at a point near k = (0.17, 0.17, 1) (4 valleys, 0.19 eV lower). Here k is in the reciprocal axes of the conventional cell. Valleys with a barrier of under 15 meV between them count as one.", "BoltzTraP2 interpolated the bands from 783 k-points that symmetry leaves distinct, and misses further points in and around the overlap by about 5 meV.", "If the real crystal has a gap, even HSE06 may leave it too narrow or closed, since the structure was relaxed without one, which can move the bonds that set it.", "The undoped values hang on the overlap, and the coefficient above all on the assumption that electrons and holes have the same relaxation time. At 600 and 900 K the two sets disagree even in its sign, so the bands alone don't settle it.", "No doping that was calculated gives the coefficient the carriers' own sign, so they have no power factor."]}, "run_times": {"this_property": ["r²SCAN+SOC single point with band energies, 4 runs (5 atoms, 576 k-points): from 11 s (bands at 48 k-points) to 26 s (bands at 250 k-points) on 16 vCPUs (AMD EPYC), summing to 77 s.", "BoltzTraP2, band interpolation and Boltzmann transport (5 atoms, 9 bands, 783 irreducible k-points): 35 s on 4 vCPUs (AMD EPYC).", "BoltzTraP2, band interpolation and search for valleys (5 atoms, 9 bands, 783 irreducible k-points): 27 s on 4 vCPUs (AMD EPYC).", "Together these used 25 vCPU-minutes."]}}